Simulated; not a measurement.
{"formula": "Ti2Mn2CoIrSi2", "space_group": "P-4m2", "property": "orbital make-up of the electronic states", "method": {"name": "r²SCAN, with Löwdin's projections of the states", "program": "our DFT code", "known_error": "In our tests on 61 crystals, our DFT code and VASP agreed within 0.05 eV on a centre and 1 point on a share nine times in ten, but another choice of orbitals often changes a share by 10 to 60% of itself, and typically moves a centre by 0.1 eV, or by 0.3 for an early metal's d and 0.7 for a metal's p."}, "notes": ["Our DFT code projects the states on free atoms' orbitals, made orthogonal by Löwdin's method, and our own script averages over energy, so counts and shares are approximate.", "A shell's centre is the mean energy of the middle 80% of its filled states, over all its element's atoms, and its marks are the means around their 10% and 90% points. Its count includes its share of the bonds, so a formally empty shell has one too.", "Energies are from the valence-band top, and states are counted down to −12 eV, or −17 for Ti 3d and Si 3p. A shell may have gaps between its marks, so its centre is a mean and needn't be a level. Weight in a distant band can pull a mark far out, and the centre too.", "The shares of the highest filled and the lowest empty state are means over any states that are degenerate with them. Those within 0.3 eV can differ, since a flatter band nearby can outweigh that state.", "The rest of the states lies in shells that aren't named, such as most elements' outer s, or in no orbital, as between the atoms. Most metals' empty p shells aren't projected on, so their neighbours' counts and shares take in part of that weight.", "These states are calculated without spin–orbit coupling, which would split Ir 5d.", "The remaining notes are on the crystal's structure and ground state.", "r²SCAN puts the magnetic metals Cr, Fe and Co too low in energy beside many of their compounds, so one that has been made can seem unstable, most of all where that element is among its competing phases.", "In an intermetallic compound, boride, carbide or silicide of a transition metal, the gap in r²SCAN can be too wide as well as too narrow."], "structure": {"cell": {"a": 4.088, "c": 5.794}, "sites": [["Ti", "2g", 0, 0.5, 0.2406], ["Mn", "1a", 0, 0, 0], ["Mn", "1c", 0.5, 0.5, 0.5], ["Co", "1b", 0.5, 0.5, 0], ["Ir", "1d", 0, 0, 0.5], ["Si", "2g", 0, 0.5, 0.7555]], "relaxed_in": "r²SCAN", "starting_structure": "a calculated one from the Open Quantum Materials Database"}, "values": {"filled_shells": {"Ti 3d": {"electrons_per_atom": 3.0, "centre_eV": -2.86, "lower_mark_eV": -6.1, "upper_mark_eV": -1.0}, "Mn 3d": {"electrons_per_atom": 6.2, "centre_eV": -1.53, "lower_mark_eV": -4.2, "upper_mark_eV": -0.7}, "Co 3d": {"electrons_per_atom": 8.0, "centre_eV": -2.57, "lower_mark_eV": -4.1, "upper_mark_eV": -1.3}, "Ir 5d": {"electrons_per_atom": 8.0, "centre_eV": -4.3, "lower_mark_eV": -6.4, "upper_mark_eV": -1.9}, "Si 3p": {"electrons_per_atom": 3.1, "centre_eV": -4.76, "lower_mark_eV": -6.8, "upper_mark_eV": -2.1}}, "shares_within_0.3_eV_of_the_valence_band_top_percent": {"Mn 3d": 60, "Ir 5d": 16, "Ti 3d": 10, "Co 3d": 6, "Si 3p": 2, "the rest": 7}, "shares_within_0.3_eV_of_the_conduction_band_bottom_percent": {"Co 3d": 43, "Mn 3d": 27, "Ti 3d": 18, "Si 3p": 4, "Ir 5d": 2, "the rest": 5}, "shares_of_the_highest_filled_state_percent": {"Mn 3d": 55, "Ir 5d": 19, "Ti 3d": 14, "Co 3d": 1, "Si 3p": 1, "the rest": 9}, "shares_of_the_lowest_empty_state_percent": {"Co 3d": 56, "Ti 3d": 18, "Mn 3d": 12, "Si 3p": 6, "Ir 5d": 2, "the rest": 6}}, "ground_state": {"method": "r²SCAN", "program": "our DFT code", "energy_above_hull_meV_per_atom": 94, "magnetic_order": "none"}, "run_times": {"this_property": ["Our DFT code, r²SCAN single point with density of states (8 atoms, 245 k-points, 1,960-point k-mesh for the density of states): 46 s on 4 vCPUs (AMD EPYC)."]}}